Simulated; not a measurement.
{"property": "hyperfine couplings of a paramagnetic defect, as ESR and ENDOR would see them", "host": "tetragonal SrTiO₃", "formula": "SrTiO3", "defect": "Mg on a site of Ti next to a vacancy of O", "symbol": "Mg_Ti–v_O", "charge": 1, "spin_S": "1/2", "lies_on": "site 1 of O's 2 kinds (4 Sr and 2 Ti at a mean 2.49 Å in the crystal)", "method": "Every coupling is calculated by DFT, and not measured, in the plane-wave PAW program VASP 6.6.1 (a patched build), with the tensors as in Szász, Hornos, Marsman and Gali (Phys. Rev. B 88, 075202). Each is under its method's name: the screened hybrid HSE06; DD-PBE0, an unscreened hybrid with a share of 1/ε∞ = 0.177 of exact exchange (with ε∞ from r²SCAN in our DFT code); the meta-GGA r²SCAN; or the GGA PBEsol. With less exact exchange a trapped carrier tends to spread further. The cell has 130 sites, on r²SCAN's lattice from our DFT code, with the Γ point alone, a cutoff of 405 eV and the PAW files Mg_pv, O, Sr_sv_GW and Ti_sv. The starting structure and the spin came from an earlier search over sites, shapes and spins, in r²SCAN and HSE06 in our DFT code. HSE06 relaxed it at that spin, aiming at forces under 0.05 eV/Å. Each method was then made self-consistent at that one structure and spin, from HSE06's orbitals. The contact term includes VASP's perturbative term for the core's polarisation at O and Ti, which VASP finds with a GGA's potential in every method. It leaves out the frozen core's polarisation at Mg and Sr. The calculation is scalar-relativistic, with no spin–orbit coupling, and so has no g shift and no orbital term. It has no vibrations either. Nuclear spins, moments and abundances are from EasySpin's table, after Stone (IAEA INDC(NDS)-0658 and 0650).", "lab_check": "For nuclei other than transition-metal guests' own, the method passed its check against 73 measured couplings of 45 centres: HSE06's median error in a coupling's size was 7%, with 65 within 30%. DD-PBE0's was 7%, r²SCAN's 10% and PBEsol's 19%. HSE06's median error in 16 measured quadrupole couplings' sizes was 8%, and 58 of 71 centres had the point group of their source's model. Signs weren't checked, and many of the measured values were read from abstracts or from others' tables. Another 8 measured centres have no finished calculation.", "known_error": "In tests in HSE06 on a few centres, the largest coupling of the atom with the most spin changed by up to 7% in a cell twice as large (5 centres, in SiC, AlN, Si₃N₄ and HfO₂), by up to 3% with a higher cutoff and finer grids (9 centres), and by under 1% when relaxed further (10). In the first two of those tests, weaker couplings changed by up to 11% and 6%. All of those were at the Γ point. For five more centres in smaller cells of InGaZnO₄, In₂O₃ and ZnO, three of them at a mean-value point, the higher cutoff and finer grids changed none by over 4%. In narrower gaps the spin reaches further, and the errors are larger: for Se⁺ in Si, in PBEsol, 512 sites on a mesh changed the nearest Si's coupling by about 20%, and a weaker one by over a factor of two. Each PAW file was tested on a few small radicals or free ions, against all-electron X2C in PySCF in the same functional, with the coupling's operator by our own code. Each isotope below has VASP's error in a for the worst test with s-like spin, and for the worst with pure p or d spin, whose a comes from polarisation alone, where there was such a test. Those errors are percentages of the all-electron HSE06 value, and a positive one lies on the side away from zero. With p or d spin, much of r²SCAN's and PBEsol's difference from HSE06 in a is this error in the core's treatment, so b and the atoms' spins compare the functionals more fairly. The field gradients weren't tested in that way. Quadrupole couplings of B, Zn, Ga, Ge and In may be somewhat off. Searching 61 defects again, with three times the random moves, found a lower state at 7 of their 183 stable charges (4%).", "definitions": "Couplings are for H = S·A·I, with the state's whole spin S, and include the sign of the isotope's magnetic moment. The isotropic part a is the contact term. The axial part b is half of the dipolar principal value of largest size, so an axial tensor has a + 2b along its axis and a − b across it. At g = 2, 28.0 MHz splits a line by 1 mT. Vzz is the electric field gradient's principal value of largest size, and η is |Vxx − Vyy|/|Vzz|. In the methods other than HSE06, b and Vzz are from the principal values whose axes lie nearest to HSE06's. An atom's spin is the net spin, in electrons, of all the space that is nearer to it than to any other atom, so a vacancy's is shared among its neighbours. The parts by angular momentum are those within its PAW sphere, which misses much of a diffuse orbital and can take in some of a neighbour's. Places are in Å from the defect's middle. They and the axes are in the Cartesian frame of the primitive cell below. A small v is a vacancy.", "notes": ["In the search this charge was never the lowest, at any Fermi level in the gap, so it would be seen only out of equilibrium, as after light or irradiation.", "A list of an atom's neighbours stops at twelve, so more can lie within its range of lengths.", "In the search for starts, HSE06's perfect cell of this host gained energy by distorting, so some of the distortion here may be the host's own."], "structure_in_HSE06": {"in_words": "One Mg lies on a 6-fold site of Ti, with 5 O at 1.94 to 2.01 Å. A 6-fold site of O is empty, 2.10 Å from the Mg.", "atoms_as_element_x_y_z_spin": ["Mg 0.00 0.01 -1.05 0.00", "O -0.09 0.06 -2.98 0.00", "O -1.38 -1.41 -0.74 0.00", "O 1.41 1.42 -0.84 0.00", "O -1.39 1.42 -0.70 0.00", "O 1.42 -1.39 -0.82 0.00", "Ti -0.14 0.00 3.17 -0.04", "O 1.37 -1.14 2.76 0.46", "O 1.37 1.17 2.79 0.49", "O -1.31 1.37 2.70 0.01", "O -1.31 -1.37 2.73 0.01", "Sr 0.00 -2.86 1.04 0.00", "Sr -2.86 0.00 1.05 0.00", "Sr 0.02 2.86 1.04 0.00", "Sr 2.91 0.00 1.00 0.00", "Sr 0.02 2.74 -2.84 0.00", "Sr 2.76 -0.01 -2.82 0.00", "Sr -0.02 -2.78 -2.83 0.00", "Sr -2.79 -0.01 -2.85 0.00"]}, "spin_on_all_atoms_by_element": {"HSE06": {"Mg": 0.0, "O": 1.07, "Sr": -0.01, "Ti": -0.06}, "DD-PBE0": {"Mg": 0.0, "O": 1.07, "Sr": -0.01, "Ti": -0.06}, "r²SCAN": {"Mg": 0.0, "O": 1.08, "Sr": -0.01, "Ti": -0.07}, "PBEsol": {"Mg": 0.0, "O": 1.07, "Sr": -0.01, "Ti": -0.06}}, "isotopes": {"²⁵Mg": {"I": "5/2", "γ/2π_MHz/T": -2.608, "Q_barn": 0.199, "natural_abundance_percent": 10.0, "tests_on_radicals": {"with s-like spin": {"all_electron_a_in_HSE06_MHz": -177, "VASP's_error_percent": {"HSE06": 0, "r²SCAN": -6, "PBEsol": 0}}, "VASP's_error_in_b_in_HSE06_percent": 1}}, "¹⁷O": {"I": "5/2", "γ/2π_MHz/T": -5.774, "Q_barn": -0.0256, "natural_abundance_percent": 0.038, "tests_on_radicals": {"with s-like spin": {"all_electron_a_in_HSE06_MHz": -275, "VASP's_error_percent": {"HSE06": 3, "r²SCAN": 15, "PBEsol": 6}}, "with pure p spin": {"all_electron_a_in_HSE06_MHz": -58.8, "VASP's_error_percent": {"HSE06": 5, "r²SCAN": 69, "PBEsol": 19}}, "VASP's_error_in_b_in_HSE06_percent": 2}}, "⁸⁷Sr": {"I": "9/2", "γ/2π_MHz/T": -1.851, "Q_barn": 0.305, "natural_abundance_percent": 7.0, "tests_on_radicals": {"with s-like spin": {"all_electron_a_in_HSE06_MHz": -405, "VASP's_error_percent": {"HSE06": -2, "r²SCAN": 24, "PBEsol": -1}}, "VASP's_error_in_b_in_HSE06_percent": 8}}, "⁴⁷Ti": {"I": "5/2", "γ/2π_MHz/T": -2.404, "Q_barn": 0.302, "natural_abundance_percent": 7.44, "tests_on_radicals": {"with pure d spin": {"all_electron_a_in_HSE06_MHz": 54.8, "VASP's_error_percent": {"HSE06": 21, "r²SCAN": -7}}, "with s-like spin": {"all_electron_a_in_HSE06_MHz": -40.1, "VASP's_error_percent": {"HSE06": -18, "r²SCAN": 28, "PBEsol": -20}}, "VASP's_error_in_b_in_HSE06_percent": 6}}}, "about_the_shells": "No symmetry was imposed on the runs. The approximate point group has those of the crystal's operations that keep the nearby atoms within 0.07 Å (0.2 Å in a flexible network, if its bonds match), and the main spins and their couplings within 15%, in HSE06 or on a mesh if one was run. Spins and tensors are averaged over it, since the supercell and its k-point often have less symmetry than the defect. Where they split like nuclei by more than that, the group found is too low. A shell is the nuclei of one element that lie about as far from the defect's middle and whose principal values match within about 5% of the largest, by symmetry or by chance. Its values are their mean, and its place, neighbours and axis are those of one of them. Only the defect's own atoms, those with the most spin and the most strongly coupled are given, and none that lies nearly as close to the defect's image in the next cell. The values are for one frozen structure, whose spin can be gathered on fewer atoms than ESR finds. A real centre that hops or tunnels between like distortions shows their average, and one on another of the host's sites may differ.", "approximate_point_group": "C1", "shells": [{"nucleus": "²⁵Mg", "count": 1, "role": "the defect's own", "place_Å": "0.00 0.01 -1.05", "from_the_nearest_atom_with_the_most_spin_Å": 4.21, "neighbours": "5 O at 1.94 to 2.01 Å", "spin_on_each_atom": {"HSE06": 0.0, "DD-PBE0": 0.0, "r²SCAN": 0.0, "PBEsol": 0.0}, "isotropic_a_MHz": {"HSE06": -0.01, "DD-PBE0": -0.01, "r²SCAN": -0.01, "PBEsol": 0.0}, "axial_b_MHz": {"HSE06": -0.05, "DD-PBE0": -0.05, "r²SCAN": -0.04, "PBEsol": -0.04}, "principal_values_in_HSE06_MHz": [-0.11, 0.04, 0.03], "quadrupole_coupling_eQVzz/h_MHz": {"HSE06": 9.87, "DD-PBE0": 9.77, "r²SCAN": 9.47, "PBEsol": 9.2}, "η_in_HSE06": 0.06}, {"nucleus": "¹⁷O", "count": 2, "role": "the one with the most spin in HSE06", "place_Å": "1.37 1.17 2.79", "neighbours": "2 Ti at 1.95 to 2.23 Å and 3 Sr at 2.63 to 2.89 Å", "spin_on_each_atom": {"HSE06": 0.474, "DD-PBE0": 0.457, "r²SCAN": 0.423, "PBEsol": 0.364}, "spin_in_its_sphere_in_HSE06": {"s": 0.009, "p": 0.406}, "isotropic_a_MHz": {"HSE06": -47.4, "DD-PBE0": -39.9, "r²SCAN": -63.4, "PBEsol": -24.4}, "core's_part_of_a_in_HSE06_MHz": 65.8, "axial_b_MHz": {"HSE06": -75.1, "DD-PBE0": -72.0, "r²SCAN": -66.7, "PBEsol": -55.1}, "principal_values_in_HSE06_MHz": [-198, 28.6, 26.8], "axis_of_b_in_HSE06": "-0.39 0.92 -0.01", "quadrupole_coupling_eQVzz/h_MHz": {"HSE06": -7.47, "DD-PBE0": -7.03, "r²SCAN": -6.13, "PBEsol": -4.75}, "η_in_HSE06": 0.23}, {"nucleus": "¹⁷O", "count": 1, "place_Å": "1.32 4.01 3.02", "from_the_nearest_atom_with_the_most_spin_Å": 2.85, "neighbours": "2 Ti at 1.93 to 2.02 Å and 3 Sr at 2.65 to 2.85 Å", "spin_on_each_atom": {"HSE06": 0.032, "DD-PBE0": 0.036, "r²SCAN": 0.045, "PBEsol": 0.051}, "spin_in_its_sphere_in_HSE06": {"s": 0.001, "p": 0.029}, "isotropic_a_MHz": {"HSE06": -5.44, "DD-PBE0": -4.99, "r²SCAN": -8.0, "PBEsol": -3.99}, "core's_part_of_a_in_HSE06_MHz": 4.83, "axial_b_MHz": {"HSE06": -5.61, "DD-PBE0": -6.2, "r²SCAN": -7.41, "PBEsol": -7.93}, "principal_values_in_HSE06_MHz": [-16.7, 0.19, 0.14], "axis_of_b_in_HSE06": "0.38 0.92 0.06", "quadrupole_coupling_eQVzz/h_MHz": {"HSE06": -1.45, "DD-PBE0": -1.36, "r²SCAN": -1.31, "PBEsol": -1.13}, "η_in_HSE06": 0.59}, {"nucleus": "¹⁷O", "count": 1, "place_Å": "1.32 -3.98 3.01", "from_the_nearest_atom_with_the_most_spin_Å": 2.85, "neighbours": "2 Ti at 1.90 to 2.05 Å and 2 Sr at 2.62 to 2.68 Å", "spin_on_each_atom": {"HSE06": 0.03, "DD-PBE0": 0.035, "r²SCAN": 0.042, "PBEsol": 0.048}, "spin_in_its_sphere_in_HSE06": {"s": 0.001, "p": 0.028}, "isotropic_a_MHz": {"HSE06": -4.78, "DD-PBE0": -4.37, "r²SCAN": -7.18, "PBEsol": -3.34}, "core's_part_of_a_in_HSE06_MHz": 4.58, "axial_b_MHz": {"HSE06": -5.29, "DD-PBE0": -5.89, "r²SCAN": -6.99, "PBEsol": -7.46}, "principal_values_in_HSE06_MHz": [-15.4, 0.55, 0.49], "axis_of_b_in_HSE06": "-0.40 0.91 -0.07", "quadrupole_coupling_eQVzz/h_MHz": {"HSE06": -1.37, "DD-PBE0": -1.3, "r²SCAN": -1.27, "PBEsol": -1.14}, "η_in_HSE06": 0.82}, {"nucleus": "¹⁷O", "count": 1, "place_Å": "-1.31 1.37 2.70", "from_the_nearest_atom_with_the_most_spin_Å": 2.69, "neighbours": "2 Ti at 1.87 to 2.07 Å and 3 Sr at 2.60 to 3.04 Å", "spin_on_each_atom": {"HSE06": 0.012, "DD-PBE0": 0.016, "r²SCAN": 0.023, "PBEsol": 0.032}, "spin_in_its_sphere_in_HSE06": {"p": 0.013}, "isotropic_a_MHz": {"HSE06": -1.12, "DD-PBE0": -1.06, "r²SCAN": -2.73, "PBEsol": -1.27}, "core's_part_of_a_in_HSE06_MHz": 2.09, "axial_b_MHz": {"HSE06": -2.72, "DD-PBE0": -3.25, "r²SCAN": -4.3, "PBEsol": -5.33}, "principal_values_in_HSE06_MHz": [-6.57, 2.01, 1.2], "axis_of_b_in_HSE06": "0.95 0.22 0.23", "quadrupole_coupling_eQVzz/h_MHz": {"HSE06": -1.34, "DD-PBE0": -1.24, "r²SCAN": -1.15, "PBEsol": -0.89}, "η_in_HSE06": 0.79}, {"nucleus": "⁸⁷Sr", "count": 1, "place_Å": "2.91 0.00 1.00", "from_the_nearest_atom_with_the_most_spin_Å": 2.6, "neighbours": "11 O at 2.60 to 2.84 Å", "spin_on_each_atom": {"HSE06": -0.005, "DD-PBE0": -0.004, "r²SCAN": -0.004, "PBEsol": -0.002}, "spin_in_its_sphere_in_HSE06": {"s": -0.004, "d": -0.003}, "isotropic_a_MHz": {"HSE06": 5.8, "DD-PBE0": 5.12, "r²SCAN": 5.68, "PBEsol": 3.45}, "axial_b_MHz": {"HSE06": -0.37, "DD-PBE0": -0.34, "r²SCAN": -0.29, "PBEsol": -0.23}, "principal_values_in_HSE06_MHz": [6.5, 5.83, 5.07], "quadrupole_coupling_eQVzz/h_MHz": {"HSE06": -28.8, "DD-PBE0": -28.8, "r²SCAN": -30.0, "PBEsol": -28.9}, "η_in_HSE06": 0.48}, {"nucleus": "⁴⁷Ti", "count": 1, "place_Å": "-0.14 0.00 3.17", "from_the_nearest_atom_with_the_most_spin_Å": 1.94, "neighbours": "5 O at 1.76 to 1.95 Å", "spin_on_each_atom": {"HSE06": -0.04, "DD-PBE0": -0.036, "r²SCAN": -0.035, "PBEsol": -0.027}, "spin_in_its_sphere_in_HSE06": {"s": -0.002, "p": -0.004, "d": -0.038}, "isotropic_a_MHz": {"HSE06": 5.65, "DD-PBE0": 5.09, "r²SCAN": 6.76, "PBEsol": 3.86}, "core's_part_of_a_in_HSE06_MHz": -1.89, "axial_b_MHz": {"HSE06": -0.12, "DD-PBE0": -0.08, "r²SCAN": -0.06, "PBEsol": 0.08}, "principal_values_in_HSE06_MHz": [5.81, 5.73, 5.41], "axis_of_b_in_HSE06": "-0.21 -0.03 0.98", "quadrupole_coupling_eQVzz/h_MHz": {"HSE06": 45.2, "DD-PBE0": 44.4, "r²SCAN": 44.8, "PBEsol": 41.6}, "η_in_HSE06": 0.1}, {"nucleus": "⁸⁷Sr", "count": 1, "place_Å": "2.79 0.00 5.01", "from_the_nearest_atom_with_the_most_spin_Å": 2.89, "neighbours": "12 O at 2.63 to 2.93 Å", "spin_on_each_atom": {"HSE06": -0.004, "DD-PBE0": -0.004, "r²SCAN": -0.003, "PBEsol": -0.003}, "spin_in_its_sphere_in_HSE06": {"s": -0.002, "d": -0.002}, "isotropic_a_MHz": {"HSE06": 3.22, "DD-PBE0": 2.83, "r²SCAN": 3.55, "PBEsol": 1.76}, "axial_b_MHz": {"HSE06": 0.22, "DD-PBE0": 0.18, "r²SCAN": 0.18, "PBEsol": 0.07}, "principal_values_in_HSE06_MHz": [3.66, 3.09, 2.9], "axis_of_b_in_HSE06": "0.54 0.00 0.84", "quadrupole_coupling_eQVzz/h_MHz": {"HSE06": 21.6, "DD-PBE0": 21.2, "r²SCAN": 20.8, "PBEsol": 18.2}, "η_in_HSE06": 0.92}], "agreement_between_methods": {"about": "Each is against HSE06. The overlap is 1 − Σ|s − s′|/Σ(|s| + |s′|) over all atoms, and is 1 where their spins are the same. The counts and the mean are over the shells above that have a principal value of 5 MHz or more in HSE06, and the mean is of the changes' sizes, in the principal value whose axis lies nearest to that of HSE06's largest.", "DD-PBE0": {"overlap_of_the_atoms'_spins": 0.97, "shells_with_the_same_sign_of_a": "6 of 6", "same_strongest_shell": true, "mean_change_in_the_largest_principal_value_percent": 9}, "r²SCAN": {"overlap_of_the_atoms'_spins": 0.9, "shells_with_the_same_sign_of_a": "6 of 6", "same_strongest_shell": true, "mean_change_in_the_largest_principal_value_percent": 28}, "PBEsol": {"overlap_of_the_atoms'_spins": 0.8, "shells_with_the_same_sign_of_a": "6 of 6", "same_strongest_shell": true, "mean_change_in_the_largest_principal_value_percent": 38}}, "host_crystal": {"space_group": "I4/mcm", "primitive_cell_Å": ["-5.5178 0.0000 0.0000", "0.0000 -5.5178 0.0000", "2.7589 2.7589 3.9129"], "supercell_matrix": [[-2, 1, 0], [-1, -1, 1], [2, 1, 3]], "nearest_image_Å": 12.3}, "run_times": ["a rough start in PBEsol or PBEsol+U, an HSE06 relaxation, and the couplings in HSE06 and then in the three other methods, in VASP (129 atoms): 4,887 s on 16 vCPUs (Intel Xeon)."]}